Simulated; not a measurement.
{"formula": "CaLa7Mn8O24", "space_group": "P4/mmm", "property": "relaxed structure and formation energy", "method": {"name": "r²SCAN+U (U = 1.7 eV on Mn)", "program": "dft", "known_error": "On oxides and halides with a U in our tests, it missed measured formation enthalpies by 0.03 eV per atom and volumes by 1% on average. Its competing phases and elements may have used any of our builds. Put on one zero, their energies agreed within 0.13 meV per atom in nine of ten, but about one magnetic run in fifty ended in another state."}, "notes": ["The hull is built from a list of measured and predicted phases of these elements, in the same method. Most of those were relaxed by a learned potential and then loosely by DFT, which in a few left the potential's cell as it was.", "The energies of the metals with a U, and of O₂, F₂ and Cl₂, each have a shift that is fitted to measured formation enthalpies.", "The states at the Fermi level are averaged over about 0.1 eV.", "A label such as La1 counts that element's sites, in the structure's order.", "The formation energy is relative to fcc Ca, double hcp La, Mn's fitted energy and O₂'s fitted energy.", "r²SCAN+U can choose the wrong magnetic order, or give one to a crystal that really has none."], "caution": "Some of these results are doubtful; see the notes after them.", "structure": {"cell": {"a": 7.81, "c": 7.77}, "sites": [["Ca", "1a", 0, 0, 0], ["La", "1b", 0, 0, 0.5], ["La", "1c", 0.5, 0.5, 0], ["La", "1d", 0.5, 0.5, 0.5], ["La", "2e", 0, 0.5, 0.5], ["La", "2f", 0, 0.5, 0], ["Mn", "8r", 0.2482, 0.2482, 0.2481], ["O", "4j", 0.2171, 0.2171, 0], ["O", "4k", 0.2798, 0.2798, 0.5], ["O", "8s", 0.2548, 0, 0.2862], ["O", "8t", 0.2481, 0.5, 0.2167]], "relaxed_in": "r²SCAN+U (U = 1.7 eV on Mn)", "before_relaxation": {"source": "a calculated one from the Open Quantum Materials Database", "space_group": "Pm-3m", "cell": {"a": 7.784}, "sites": [["Ca", "1a", 0, 0, 0], ["La", "1b", 0.5, 0.5, 0.5], ["La", "3c", 0, 0.5, 0.5], ["La", "3d", 0.5, 0, 0], ["Mn", "8g", 0.2493, 0.2493, 0.2493], ["O", "12i", 0, 0.2537, 0.2537], ["O", "12j", 0.5, 0.2509, 0.2509]]}}, "values": {"formation_energy_eV_per_atom": -2.945, "energy_above_hull_meV_per_atom": 18, "band_gap_eV": 0.0, "states_at_fermi_level_per_eV_per_atom": 0.09, "unenhanced_sommerfeld_coefficient_mJ_per_K2_per_mol_of_atoms": 0.22, "density_g_per_cm3": 6.43, "volume_Å3_per_atom": 11.85, "magnetic_order": "ferromagnetic", "kind_of_order_is_decided_in_this_method": true, "net_moment_μB_per_formula_unit": 31.0, "dimensions_of_bonding": 3, "is_polar": false, "nearest_neighbours_Å": {"Mn–O": 1.96, "Ca–O": 2.4, "La–O": 2.43}, "neighbours": {"Ca": "12 O (4 at 2.40 and 8 at 2.98 Å) [distorted CaO₁₂ cuboctahedron]", "La1 and La2": "12 O (8 at 2.59 and 4 at 3.09 to 3.12 Å) [distorted LaO₁₂ cuboctahedron]", "La3": "12 O (4 at 2.43 and 8 at 2.95 Å) [LaO₁₂ cuboctahedron]", "La4 and La5": "12 O at 2.54 to 2.93 Å", "Mn": "6 O (3 at 1.96, 2 at 1.98 and 1 at 1.99 Å) [MnO₆ octahedron]", "O1": "2 Mn at 1.96 Å (160° apart), 1 Ca at 2.40 Å and 3 La (2 at 2.78 and 1 at 3.12 Å)", "O2": "2 Mn at 1.99 Å (160° apart) and 4 La (1 at 2.43, 2 at 2.78 and 1 at 3.09 Å)", "O3": "2 Mn at 1.96 Å (162° apart), 3 La (1 at 2.54, 1 at 2.59 and 1 at 2.93 Å) and 1 Ca at 2.98 Å", "O4": "2 Mn at 1.98 Å (166° apart) and 4 La (2 at 2.57 to 2.59 and 2 at 2.93 to 2.95 Å)"}, "shortest_distances_of_other_pairs_Å": {"Ca–Mn": 3.35, "La–Mn": 3.37, "Mn–Mn": 3.86, "Ca–La": 3.88, "La–La": 3.88}, "lowest_mixture_of_other_formulas": [{"formula": "LaMnO3", "space_group": "Pnma", "share_of_atoms": 0.5, "formation_energy_eV_per_atom": -3.01, "structure_is_from": "the Materials Project"}, {"formula": "CaLa3Mn4O12", "space_group": "Pm", "share_of_atoms": 0.5, "formation_energy_eV_per_atom": -2.913, "structure_is_from": "the Materials Project"}], "energy_above_that_mixture_meV_per_atom": 16}, "notes_on_the_results": {"notes": ["A learned potential took the relaxation's first steps, and DFT finished it.", "The crystal's relaxation moved far from the starting structure.", "Through its 12 O, Ca shares faces with 6 La and 8 Mn, and corners with 12 La. Through their 12 O, La1 and La5 each share faces with 2 Ca, 4 La and 8 Mn, and corners with 12 La. Through their 12 O, La2 and La4 each share faces with 6 La and 8 Mn, and corners with 4 Ca and 8 La. Through its 12 O, La3 shares faces with 6 La and 8 Mn, and corners with 12 La. Through its 6 O, Mn shares faces with 1 Ca and 7 La, and corners with 6 Mn (Mn–O–Mn 160 to 166°).", "The crystal lies 18 meV per atom above another structure of this formula, one built by analogy with a form of CaLa₇Fe₈O₂₄, in space group Pm. That structure has a formation energy of −2.963 eV per atom and 11.9 Å³ per atom, and is listed with 40 atoms in its primitive cell. On its own mesh of k-points, that structure's gap is zero in r²SCAN+U (a full calculation may find another magnetic order, and a gap that differs by about 1 eV).", "Occupations of the d shells' natural orbitals, out of 1 for each spin, with U = 1.7 eV on Mn: Mn, majority 1.00, 0.99 × 2, 0.73, 0.72 and minority 0.20 × 2, 0.08 × 3.", "The electrons with a U may settle in several states, and this is the lowest that a search found in this cell.", "The crystal comes out as a metal with its U, which suits insulators: a U favours moments, and an order of charges or orbitals that would open a gap can be missed.", "r²SCAN+U can leave a compound of trivalent Mn without a gap, and in another magnetic order, where the real one is an insulating antiferromagnet.", "The search for its ground state included starts in which octahedra of Mn had been given a Jahn–Teller distortion. Other distortions weren't searched for, so the crystal may be unstable against one.", "Its competing phases had fewer starts in their searches, so one with Mn may have a lower state too, which would raise the energy above the hull."]}, "run_times": {"relaxation_and_ground_state": ["The learned potential PET-OMat, first guess at the structure, which DFT may not use (40 atoms): 10 s on 4 vCPUs (Intel Xeon).", "r²SCAN+U single point, 18 runs (40 atoms, 3×3×3 k-mesh, spin-polarised): from 21 s to 3.1 min on 4 vCPUs (Intel Xeon), summing to 29 min.", "r²SCAN+U single point, 24 runs (spin-polarised): from 12 s (40 atoms, 54 k-points, light settings) to 1.8 min (40 atoms, 200 k-points) on 16 vCPUs (Intel Xeon), summing to 16 min.", "r²SCAN+U search for the lowest filling of the orbitals, 2 runs (40 atoms, spin-polarised, light settings): 41 s (8 k-points) and 8.4 min (2×2×2 k-mesh) on 16 vCPUs (Intel Xeon).", "r²SCAN+U search for the lowest filling of the orbitals, 3 runs (40 atoms, spin-polarised, light settings): from 49 s (2×2×2 k-mesh) to 20 min (8 k-points) on 4 vCPUs (Intel Xeon), summing to 30 min.", "r²SCAN+U relaxation, 5 runs (40 atoms, spin-polarised): from 38 s (5×5×5 k-mesh, 4 steps) to 3.6 min (200 k-points, 5 steps) on 16 vCPUs (Intel Xeon), summing to 9.2 min.", "r²SCAN+U single point, 66 runs (spin-polarised): from 12 s (40 atoms, 3×3×3 k-mesh) to 4.7 min (40 atoms, 3×3×3 k-mesh, light settings) on 16 vCPUs (Intel Xeon), summing to 75 min.", "r²SCAN+U single point (40 atoms, 3×3×3 k-mesh, spin-polarised): 42 s on 4 vCPUs (Intel Xeon).", "r²SCAN+U relaxation, 19 runs (spin-polarised): from 50 s (40 atoms, 5×5×5 k-mesh, 5 steps) to 14 min (40 atoms, 256 k-points, 4 steps) on 16 vCPUs (Intel Xeon), summing to 1.8 h.", "r²SCAN+U single point with band energies, 2 runs (40 atoms, 200 k-points, spin-polarised): 79 s (bands at 58 k-points) and 1.9 min (bands at 3 k-points) on 16 vCPUs (Intel Xeon).", "Together these used 63 vCPU-hours."]}}